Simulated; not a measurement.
{"formula": "Tm2V2O7", "space_group": "Fd-3m", "property": "surface energy and band edges", "of": {"face": "(1 1 0)", "terminations": ["TmVO3, with 2 O at 1.45 Å beneath it as cut", "2 O, with TmV at 0.30 Å beneath it as cut"]}, "method": {"name": "r²SCAN+U (U = 1 eV on V) on a slab", "program": "our DFT code"}, "notes": ["The cut breaks 11.5 Tm–O (2.14 to 2.41 Å) and 8.7 V–O (1.93 Å) bonds per nm², for the two new faces together.", "The slab's two sides differ, so its energy and stress are their means, and any pair of numbers is in the order of the terminations.", "In the slab's middle, the orbitals that have a U started from the crystal's own filling. Near its faces they went on from a thinner slab's, which had started from that too. The free atoms were slightly shaken. The outer ions' other fillings weren't searched, and one may lie lower.", "The slab is bare and stoichiometric. A learned potential (PET-OMat) chose its cut and starting positions, from which r²SCAN+U relaxed it, with its middle held.", "The remaining notes are on the crystal's structure and ground state.", "Tm is calculated as trivalent, with its 4f electrons held in the core, so their moment and levels are left out. Its PAW file is pslibrary's, regenerated with an added f projector that was set by agreement with VASP.", "Tm's empty 4f level may really lie below the conduction band, and narrow the gap.", "r²SCAN+U can choose the wrong magnetic order, or give one to a crystal that really has none.", "A U can give moments to a compound with one d electron that really has none, as it does the metal SrVO₃, and VO₂, whose ions really pair."], "caution": "Some of these results are doubtful; see the notes after them.", "structure": {"origin_choice": 2, "cell": {"a": 9.903}, "sites": [["Tm", "16c", 0, 0, 0], ["V", "16d", 0.5, 0.5, 0.5], ["O", "8a", 0.125, 0.125, 0.125], ["O", "48f", 0.4176, 0.125, 0.125]], "relaxed_in": "r²SCAN+U (U = 1 eV on V)", "starting_structure": "a calculated one from the Materials Project", "slab": {"atoms": 110, "thickness_A": 17.5, "surface_cell": {"a": 7.0, "b": 9.9, "gamma": 90.0}}}, "values": {"mean_surface_energy_J_per_m2": null, "ionisation_energy_eV": null, "electron_affinity_eV": null}, "ground_state": {"method": "r²SCAN+U", "program": "our DFT code", "energy_above_hull_meV_per_atom": 33, "magnetic_order_without_4f_moments": "ferromagnetic"}, "notes_on_the_results": {"notes": ["Those differ slightly, which adds to the error of any difference between the runs, and can by itself fail a check.", "The slab, or the cell that it's set against, may not have kept the crystal's state of spins and orbitals, since the slab has under a quarter of that cell's gap. So its figures are unreliable, and none is given as a value.", "The remaining notes are on the crystal's structure and ground state.", "Learned potentials relaxed some other structures of this formula and put them higher, and DFT didn't calculate them, so one may still be lower."], "on_the_method": {"known_error": "None applies, since it gives no value."}}, "run_times": {"this_property": ["The learned potential PET-OMat, first guess at the structure, which DFT may not use (22 atoms): 6 s on 4 vCPUs (AMD EPYC).", "The learned potential PET-OMat, screening and relaxations of candidate slabs, 6 runs: from 10 s (at most 96 atoms) to 14 min (at most 200 atoms, 4 faces) on 16 vCPUs, summing to 25 min.", "Our DFT code, r²SCAN+U single point, 12 runs (spin-polarised): from 71 s (44 atoms, 72 k-points) to 22 min (176 atoms, 8 k-points, cell with vacuum) on 16 vCPUs, summing to 1.9 h.", "Our DFT code, r²SCAN+U single point, 3 runs (spin-polarised, cell with vacuum): from 34 min (132 atoms, 40 k-points) to 92 min (176 atoms, 32 k-points) on 32 vCPUs, summing to 2.8 h.", "Our DFT code, r²SCAN+U single point, 3 runs (22 atoms, spin-polarised): from 48 s (120 k-points) to 84 s (144 k-points) on 4 vCPUs, summing to 3.1 min.", "Our DFT code, r²SCAN+U single point, with its SCF unconverged, 2 runs (110 atoms, spin-polarised, cell with vacuum): 29 min (12 k-points) and 89 min (48 k-points) on 32 vCPUs (AMD EPYC).", "Our DFT code, r²SCAN+U single point, out of memory (110 atoms, 12 k-points, spin-polarised, cell with vacuum): 10 s on 16 vCPUs (AMD EPYC).", "Our DFT code, r²SCAN+U single point, out of memory, 2 runs (spin-polarised, cell with vacuum): 37 s (110 atoms, 48 k-points) and 2.0 min (176 atoms, 32 k-points) on 32 vCPUs (Intel Xeon).", "Our DFT code, r²SCAN+U single point, 2 runs (110 atoms, spin-polarised, cell with vacuum): 23 min (12 k-points) and 1.7 h (48 k-points) on 32 vCPUs (Intel Xeon).", "Our DFT code, r²SCAN+U relaxation in a fixed cell, 7 runs (spin-polarised): from 64 s (22 atoms, 120 k-points, 6 steps) to 29 min (110 atoms, 24 k-points, cell with vacuum, 6 steps) on 16 vCPUs, summing to 1.7 h.", "Our DFT code, r²SCAN+U single point with band energies, 2 runs (22 atoms, bands at 1 k-point, spin-polarised): 10 s (3×3×3 k-mesh) and 14 s (4×4×4 k-mesh) on 4 vCPUs (AMD EPYC).", "Our DFT code, HSE06 single point with band energies (22 atoms, 3×3×3 k-mesh, bands at 2 k-points, spin-polarised): 95 s on 16 vCPUs (AMD EPYC).", "Together these used 287 vCPU-hours.", "These runs were for 5 cuts of its faces together."]}}